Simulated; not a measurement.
{"formula": "WCo7", "space_group": "P-6m2", "property": "dilute substitutional solute", "of": {"solute": "Fe"}, "method": {"name": "r²SCAN supercell, relaxed in a fixed cell and corrected for its strain", "program": "dft", "known_error": "In pure non-magnetic metals, plain r²SCAN missed 22 measured heats of solution by 0.13 eV on average and up to 0.5, 32 changes of volume by 0.6 Å³ and up to 3.8, with transition metals' the worst, and 18 bindings with a vacancy by 0.07 eV and up to 0.2, and all three heats at saturation were 0.3 to 0.7 eV too high; no compound was checked; no magnet was checked in this functional."}, "notes": ["One atom of Fe took the place of one of W or Co in a ferromagnetic supercell of 64 atoms that repeats every 9.5 Å, and the atoms were relaxed in the fixed cell. Each of four unlike sites was calculated.", "No site between the atoms was calculated. Each relaxation kept its starting symmetry, so a lower form with less would have been missed. Zero-point motion and the entropy of vibrations are left out.", "An element's sites are numbered in the order in which the structure lists them.", "The values leave out spin–orbit coupling.", "The remaining notes are on the crystal's structure and ground state.", "r²SCAN puts the magnetic metals Cr, Fe and Co too low in energy beside many of their compounds, so one that has been made can seem unstable, most of all where that element is among its competing phases.", "r²SCAN can give a metal moments that are too large, or that the real one lacks, and can choose the wrong order."], "structure": {"cell": {"a": 5.03, "c": 4.048}, "sites": [["W", "1a", 0, 0, 0], ["Co", "1d", "1/3", "2/3", 0.5], ["Co", "3j", 0.4991, 0.5009, 0], ["Co", "3k", 0.8277, 0.1723, 0.5]], "relaxed_in": "r²SCAN", "starting_structure": "an ordered model of a disordered alloy, made by putting other elements into a structure from the Materials Project or the Crystallography Open Database and relaxing it with the learned potential PET-OMat"}, "values": {"replaces": "W", "heat_of_solution_from_its_element_eV": -0.93, "chemical_potential_of_the_replaced_atom_for_that_heat_from_its_element_eV": 0.0, "heat_of_solution_at_saturation_eV": -0.49, "change_of_volume_Å3_per_solute_atom": -1.2, "solute_moment_μB": 2.9}, "ground_state": {"method": "r²SCAN", "program": "dft", "energy_above_hull_meV_per_atom": 161, "magnetic_order": "ferromagnetic"}, "notes_on_the_results": {"notes": ["Its heat of solution on W is −0.93 eV, counted from ferromagnetic bcc Fe (space group Im-3m), so dissolving it gives off heat. That is for the growth of the host that favours the solute most, with a chemical potential, counted from the element at 0 K, of 0.00 eV for W, in equilibrium with elemental Co. It would be −0.12 eV on Co1, 0.11 eV on Co3 and 0.13 eV on Co2, in the growth that favours each. At saturation the heat on W is −0.49 eV, with chemical potentials, counted from the elements at 0 K, of −0.44 eV for Fe and 0.00 eV for W, in equilibrium with elemental Co and solid Fe₃Co₄ from Alexandria. That heat depends on how stable solid Fe₃Co₄ really is, for which only a predicted structure was used. With little or no cost even then, it may dissolve far beyond the dilute limit, or form a compound that isn't listed. The host lies 161 meV per atom above its competing phases, which set the chemical potentials. Its own atoms' are on average that much higher, and one element's may be several times that, which would shift the heats. r²SCAN puts the magnetic metal Fe too low in energy beside many of its compounds, so a heat that is counted from it may be some tenths of an eV too high, above all where the solute loses its moment.", "Relaxing moves the nearest atoms: 12 Co by 0.03 Å inwards on average. By the cell's stress and the host's bulk modulus, each atom of Fe would shrink the crystal by 1.2 Å³, or 11% of a mean atom's volume. The Fe has a moment of 2.92 μB, along the host's. It changes the crystal's net moment by +7.61 μB."]}, "run_times": {"this_property": ["Choice of a supercell: 2 s on 16 vCPUs (AMD EPYC).", "r²SCAN single point, 3 runs (8 atoms, 1,728 k-points, spin-polarised): 71 s to 2.0 min each on 4 vCPUs (AMD EPYC), summing to 5.0 min.", "r²SCAN single point, 11 runs (64 atoms, spin-polarised): from 1.9 min (3×3×3 k-mesh) to 12 min (6×6×6 k-mesh) on 16 vCPUs (AMD EPYC), summing to 53 min.", "r²SCAN single point (64 atoms, 6×6×6 k-mesh, spin-polarised): 8.0 min on 32 vCPUs (AMD EPYC).", "r²SCAN relaxation in a fixed cell, 8 runs (64 atoms, 3×3×3 k-mesh, spin-polarised): from 2.7 min (4 steps) to 4.5 min (6 steps) on 16 vCPUs (AMD EPYC), summing to 28 min.", "Together these used 26 vCPU-hours.", "Its runs, timed or not, include those on the perfect crystal, but not any shared ones behind its elements' energies and its competing phases."]}}